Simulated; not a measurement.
{"formula": "Hf3Fe2Ru", "space_group": "P4/mmm", "property": "magnetic ordering temperature, exchange couplings and magnons", "method": {"name": "r²SCAN linear response, with a classical Monte Carlo", "program": "The DFT code and UppASD 6.0.2"}, "notes": ["The spins are turned slightly, with all the electrons free to relax, and the energy is mapped on E = −Σ J e·e over pairs of unit vectors, so a positive J favours parallel spins.", "The Curie–Weiss temperature is much rougher than an ordering temperature, and can have the wrong sign where couplings compete.", "A coupling's neighbours are the number of such pairs that an atom of its first site has, on average.", "An element's sites are numbered as they come in the structure.", "The values leave out spin–orbit coupling.", "The remaining notes are on the crystal's structure and ground state.", "r²SCAN puts the magnetic metals Cr, Fe and Co too low in energy beside many of their compounds, so one that has been made can seem unstable, most of all where that element is among its competing phases.", "r²SCAN can give a metal moments that are too large, or that the real one lacks, and can choose the wrong order."], "caution": "Some of these results are doubtful; see the notes after them.", "values": {"neel_temperature_K": 430, "mean_field_temperature_K": 536, "curie_weiss_temperature_K": 241, "model_keeps_the_order": true, "magnon_bandwidth_meV": 375, "fastest_magnon_speed_km_per_s": 73, "mean_spins_by_hirshfeld_partitioning_μB": {"Fe": 1.05}, "chief_couplings": [{"pair": "Fe–Fe", "distance_Å": 3.11, "neighbours": 1, "spins": "opposed", "J_meV": 2.4}, {"pair": "Fe–Fe", "distance_Å": 3.18, "neighbours": 4, "spins": "parallel", "J_meV": 17.4}, {"pair": "Fe–Fe", "distance_Å": 4.45, "neighbours": 4, "spins": "opposed", "J_meV": -4.6}, {"pair": "Fe–Fe", "distance_Å": 4.5, "neighbours": 4, "spins": "parallel", "J_meV": -1.9}, {"pair": "Fe–Fe", "distance_Å": 5.47, "neighbours": 4, "spins": "opposed", "J_meV": -3.4}, {"pair": "Fe–Fe", "distance_Å": 6.34, "neighbours": 1, "spins": "opposed", "J_meV": -2.0}, {"pair": "Fe–Fe", "distance_Å": 6.37, "neighbours": 4, "spins": "parallel", "J_meV": 10.1}, {"pair": "Fe–Fe", "distance_Å": 9.45, "neighbours": 2, "spins": "parallel", "J_meV": -2.2}]}, "structure": {"cell": {"a": 3.183, "c": 9.449}, "sites": [["Hf", "1a", 0, 0, 0], ["Hf", "2g", 0, 0, 0.3271], ["Fe", "2h", 0.5, 0.5, 0.1645], ["Ru", "1d", 0.5, 0.5, 0.5]], "relaxed_in": "r²SCAN", "starting_structure": "a calculated one from the Alexandria database"}, "ground_state": {"method": "r²SCAN", "program": "dft", "energy_above_hull_meV_per_atom": 42, "magnetic_order": "antiferromagnetic"}, "notes_on_the_results": {"notes": ["In this calculation it is a metal. The moment on Hf2 (0.23 μB) counts as induced, and not as a spin. Induced moments are by Hirshfeld's partitioning. The spins of Fe are given the atoms' own moments, by Hirshfeld's partitioning, since the DFT code's figure for the moment that turns with each is much smaller, or of the other sign. The magnons depend on that choice, and are rough.", "All of one atom's couplings add up to: Fe +139 meV. In such a sum each counts as positive where it favours this order. The model fades them out between 12 and 24 Å, and each sum is of the faded ones, though the chief couplings are given whole. In the model, parallel spins lie 38 meV per spin above this order, with the structure held.", "In the model this order is stable against every small turn, so no spiral, canting or other order lies lower.", "Moments this small change their size as they turn, which the model leaves out, so the temperatures may be wrong by a factor of two or more.", "The magnons are from linear spin-wave theory without anisotropy. The long waves' speed in the slowest direction couldn't be settled. The higher magnons would be broadened by the electrons' spin flips. The model holds these small moments at a fixed size, so its magnons may be far off.", "The response is on a k-mesh of 972 points, with a smearing of 0.1 eV.", "A metal's distant couplings converge slowly. In our test on 142 metals of up to 16 atoms, by the force theorem, a k-mesh 1.5 times as fine, with the couplings faded out by 36 Å, changed the mean-field temperature by a median 1%. It changed those stiffnesses and magnon speeds that we would give as values by a median 3%, and one in ten by over 14%, and it reversed the order's stability against small turns in 9 of the metals."]}, "run_times": {"this_property": ["r²SCAN single point (6 atoms, 144 k-points, spin-polarised, light settings): 11 s on 4 vCPUs (AMD EPYC).", "r²SCAN single point with exchange couplings (6 atoms, 972 k-points, spin-polarised): 19 min on 8 vCPUs (Intel Xeon).", "UppASD, classical Heisenberg Monte Carlo temperature scan with the model's ground state and spin waves (2 spins and 1,217 couplings per cell, supercells of some thousands of spins): 5.7 min on 4 vCPUs (AMD EPYC).", "Together these used 2.9 vCPU-hours."]}}